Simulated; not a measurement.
{"formula": "CaTe2", "space_group": "I4/mcm", "property": "Seebeck coefficient against doping and temperature", "of": {"carriers": "holes"}, "method": {"name": "Boltzmann equation at a constant relaxation time, on HSE06's bands with spin–orbit coupling, as our own script fitted them to its levels and r²SCAN's", "program": "The DFT code and BoltzTraP2 26.3.1", "known_error": "In our tests on 16 doped crystals with gaps under 1 eV in r²SCAN, it missed 66 measured coefficients by 20 μV/K in the median, and nine in ten by under 70."}, "notes": ["Each mass is that of one parabolic band with as many holes and the same conductivity or Seebeck coefficient. Those are of the holes alone, and count the undoped crystal's own among them.", "The values without an axis are for grains of all orientations side by side.", "While one sign of carrier conducts, the coefficient depends on how the relaxation time changes with energy, and not on its length. The second set of values has scattering in proportion to the density of states, which in doped crystals missed measurements by more, nearly always falling short, and sometimes had the wrong sign.", "The highest power factor is sought among the dopings of 10¹⁷ to 10²¹ per cm³ that give the coefficient the carriers' own sign, and leave the Fermi level within 0.5 eV of the gap.", "Doping only moves the Fermi level in the static crystal's bands, which is crude at 10²¹ per cm³. Phonon drag and polarons are left out, and whether the crystal can be so doped or so heated isn't calculated."], "caution": "Some of these results are doubtful; see the notes after them.", "values": {"net_doping_per_cm3": [1e+18, 1e+19, 1e+20, 1e+21], "seebeck_coefficient_microvolt_per_K": {"300 K": [374, 186, 57, null], "600 K": [396, 271, 107, null], "900 K": [27, 247, 148, null]}, "seebeck_coefficient_with_scattering_by_density_of_states_microvolt_per_K": {"300 K": [327, 145, 32, null], "600 K": [405, 222, 66, null], "900 K": [320, 258, 97, null]}, "seebeck_coefficient_by_axis_microvolt_per_K": {"a": {"300 K": [374, 187, 57, null], "600 K": [392, 271, 108, null], "900 K": [14, 244, 149, null]}, "c": {"300 K": [372, 184, 54, null], "600 K": [428, 267, 101, null], "900 K": [211, 280, 138, null]}}, "conductivity_over_relaxation_time_1e18_per_ohm_m_s": {"300 K": [0.087, 0.86, 7.9, null], "600 K": [0.093, 0.83, 7.7, null], "900 K": [0.5, 0.93, 7.5, null]}, "conductivity_over_relaxation_time_by_axis_1e18_per_ohm_m_s": {"a": {"300 K": [0.12, 1.2, 11, null], "600 K": [0.13, 1.1, 11, null], "900 K": [0.7, 1.3, 10, null]}, "c": {"300 K": [0.024, 0.23, 2.0, null], "600 K": [0.024, 0.22, 1.9, null], "900 K": [0.1, 0.23, 1.8, null]}}, "undoped_seebeck_coefficient_microvolt_per_K": {"300 K": 39, "600 K": -18, "900 K": -31}, "undoped_seebeck_coefficient_with_scattering_by_density_of_states_microvolt_per_K": {"300 K": 918, "600 K": 479, "900 K": 324}, "undoped_seebeck_coefficient_by_axis_microvolt_per_K": {"a": {"300 K": 12, "600 K": -36, "900 K": -46}, "c": {"300 K": 388, "600 K": 243, "900 K": 178}}, "undoped_conductivity_over_relaxation_time_1e18_per_ohm_m_s": {"300 K": 4.6e-05, "600 K": 0.04, "900 K": 0.48}, "undoped_conductivity_over_relaxation_time_by_axis_1e18_per_ohm_m_s": {"a": {"300 K": 6.4e-05, "600 K": 0.056, "900 K": 0.68}, "c": {"300 K": 9.8e-06, "600 K": 0.008, "900 K": 0.093}}, "undoped_carriers_of_each_sign_per_cm3": {"300 K": 300000000000000.0, "600 K": 2.8e+17, "900 K": 3.6e+18}, "fermi_level_below_the_valence_band_top_eV": {"300 K": [-0.05, 0.03, 0.18, null], "600 K": [-0.15, -0.02, 0.17, null], "900 K": [-0.16, -0.08, 0.15, null]}, "conductivity_mass_in_electron_masses": {"300 K": [0.32, 0.33, 0.36, null], "600 K": [0.34, 0.34, 0.36, null], "900 K": [0.36, 0.36, 0.38, null]}, "seebeck_mass_in_electron_masses": {"300 K": [0.39, 0.4, 0.41, null], "600 K": [0.4, 0.4, 0.42, null], "900 K": [0.42, 0.42, 0.43, null]}, "highest_power_factor_over_relaxation_time_1e10_W_per_m_K2_s": {"300 K": 3.2, "600 K": 9.0, "900 K": 16}, "doping_at_that_power_factor_per_cm3": {"300 K": 2e+19, "600 K": 7e+19, "900 K": 1e+20}, "seebeck_coefficient_at_that_power_factor_microvolt_per_K": {"300 K": 130, "600 K": 132, "900 K": 127}, "gap_of_these_bands_eV": 0.58}, "structure": {"cell": {"a": 6.855, "c": 7.898}, "sites": [["Ca", "4a", 0, 0, 0.25], ["Te", "8h", 0.1438, 0.6438, 0]], "relaxed_in": "r²SCAN+rVV10", "starting_structure": "a calculated one from the Alexandria database"}, "ground_state": {"method": "r²SCAN+rVV10", "program": "dft", "energy_above_hull_meV_per_atom": 46, "magnetic_order": "none"}, "notes_on_the_results": {"notes": ["The bands are r²SCAN's, corrected by a fit to HSE06's own levels at 44 k-points. Near the edges the fit misses a point that is left out of it by about 6 meV, on average.", "The bands have a gap of 0.58 eV, against a gap of 0.27 eV in r²SCAN with spin–orbit coupling.", "Within 0.3 eV of their top, the valence bands have maxima at the zone-boundary point k = (0, 0, 1) (one valley). Here k is in the reciprocal axes of the conventional cell. Valleys with a barrier of under 15 meV between them count as one. Where two bands cross, the interpolation can make the crossing look like a valley.", "The sums count the calculated bands' states within 1.2 eV of the band edges, with BoltzTraP2's limit on the Fermi function's argument (fd._FD_XMAX) set to 60. For the second set, our script finds the mean squared velocity at each energy in bins of 0.005 meV, on up to eight randomly shifted k-meshes.", "BoltzTraP2 interpolated the bands from 438 k-points that symmetry leaves distinct, and misses further points near the edges by about 1 meV. As a check, the sums were repeated with those further points in the interpolation, with other random shifts. That changes the given tables of Seebeck coefficients and conductivities by 2% or less, with a coefficient's size taken as at least 86 μV/K and at most 500.", "The undoped crystal's own electrons and holes change the coefficient by 10 μV/K or more up to 10¹⁸ per cm³ at 600 K and up to 10¹⁹ at 900 K, and the second set's often at heavier doping and lower temperature too. Those values hang on the gap, and on giving electrons and holes the same relaxation time.", "The undoped values hang on the gap, and the coefficient above all on the assumption that electrons and holes have the same relaxation time. At 600 and 900 K the two sets disagree even in its sign, so the bands alone don't settle it. At 300 K they hold only for a perfect crystal, since a real one's defects can outnumber so few carriers.", "A null Seebeck coefficient at one doping is where the Fermi level would lie over 0.5 eV beyond the gap, which wasn't calculated.", "The remaining notes are on the crystal's structure and ground state.", "Learned potentials relaxed some other structures of this formula and put them higher, and DFT didn't calculate them, so one may still be lower.", "In r²SCAN+rVV10, a gap as narrow as this crystal's is often half the real one, or less."]}, "run_times": {"this_property": ["r²SCAN single point, 2 runs (6 atoms): 5 s (75 k-points) and 8 s (192 k-points) on 4 vCPUs (AMD EPYC).", "r²SCAN single point with band energies, 3 runs (6 atoms, 5×5×5 k-mesh): from 9 s (bands at 34 k-points) to 15 s (bands at 95 k-points) on 4 vCPUs (AMD EPYC), summing to 34 s.", "r²SCAN+SOC single point with band energies, 5 runs (6 atoms, 5×5×5 k-mesh): from 5 s (bands at 27 k-points) to 36 s (bands at 152 k-points) on 16 vCPUs, summing to 1.9 min.", "r²SCAN+SOC single point with band energies, 2 runs (6 atoms, 5×5×5 k-mesh, bands at 6 k-points): 14 to 19 s each on 4 vCPUs (Intel Xeon).", "Gaussian-process model of a hybrid's correction to the bands, 3 runs: 1 to 2 s each on 4 vCPUs (Intel Xeon), summing to 4 s.", "HSE06+SOC single point with band energies, 2 runs (6 atoms, 3×3×3 k-mesh, light settings): 31 s (bands at 17 k-points) and 34 s (bands at 21 k-points) on 16 vCPUs (AMD EPYC).", "BoltzTraP2, band interpolation and Boltzmann transport, 2 runs (6 atoms, 3 bands): 17 s (438 irreducible k-points) and 17 s (478 irreducible k-points) on 4 vCPUs (Intel Xeon).", "BoltzTraP2, band interpolation and search for valleys (6 atoms, 3 bands, 438 irreducible k-points): 9 s on 4 vCPUs (Intel Xeon).", "Together these used 57 vCPU-minutes."]}}